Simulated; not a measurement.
{"formula": "TlTaS3", "space_group": "Pnma", "property": "point defect", "of": {"defect": "S on Tl's site"}, "method": {"name": "r²SCAN supercell at one k-point, searched from several starting structures in PBEsol, corrected for its size, and set against HSE06's band edges", "program": "VASP 6.6.1, with our DFT code for the band edges and the permittivity, and pydefect 0.10.1 for the correction"}, "notes": ["Charges from +3 to +1 were calculated, in a supercell of 60 atoms whose images lie 10.0 Å apart. There, at one mean-value k-point, away from Γ, VASP relaxed eleven defect structures with PBEsol, and then, with r²SCAN, the best at each charge that the defect held. A relaxation stops, often at its first step in the second functional, once it is predicted to gain under 4 meV more in the first or 8 meV in the second, and that gain is counted. One that runs out of steps may have up to 50 meV left. The size correction (after Kumagai and Oba) uses a static permittivity of 20 to over 200 by axis."], "caution": "Some of these results are doubtful; see the notes after them.", "values": {"host_band_gap_eV": 1.09, "stable_charges": [3, 2, 1, 0], "further_charges_may_be_stable": true, "transition_levels": [{"charges": "+3/+2", "above_valence_band_eV": 0.32, "below_conduction_band_eV": 0.77}, {"charges": "+2/+1", "above_valence_band_eV": 0.42, "below_conduction_band_eV": 0.67}, {"charges": "+1/0", "above_valence_band_eV": null, "below_conduction_band_eV": null}], "formation_energy_with_fermi_level_at_valence_band_top_eV": {"+3": -0.86, "+2": -0.54, "+1": -0.12, "0": null}, "formation_energy_with_fermi_level_in_mid_gap_eV": 0.43, "growth_for_these_energies": {"favours_the_defect": "most", "chemical_potentials_from_elements_at_0_K_eV": {"S": 0.0, "Tl": -1.02}, "in_equilibrium_with": ["solid TaS₃", "solid TlTaS₅ (structure by analogy)"]}, "opposite_growth": {"chemical_potentials_from_elements_at_0_K_eV": {"S": -0.39, "Tl": -0.69}, "in_equilibrium_with": ["solid TlTa₃S₆ (structure by analogy)", "solid Tl₃TaS₄ (structure by analogy)"], "adds_to_formation_energy_eV": 0.71}, "unpaired_electrons": {"+3": 0, "+2": 1, "+1": 0}, "capture_of_a_carrier": {"charge_before": 2, "captures": "electron", "zero_phonon_line_eV": 0.67, "relaxation_energy_eV": 0.35, "mean_phonon_energy_meV": 31, "huang_rhys_factor": 11.4, "classical_barrier_to_nonradiative_capture_eV": 0.07, "emission_peak_if_radiative_eV": null, "emission_width_at_300_K_eV": null}}, "structure": {"cell": {"a": 9.34, "b": 3.519, "c": 14.456}, "sites": [["Tl", "4c", 0.0253, 0.25, 0.1726], ["Ta", "4c", 0.3389, 0.25, 0.9305], ["S", "4c", 0.2461, 0.25, 0.7875], ["S", "4c", 0.3082, 0.25, 0.5], ["S", "4c", 0.479, 0.25, 0.0982]], "relaxed_in": "r²SCAN", "starting_structure": "a measured one from the Crystallography Open Database"}, "ground_state": {"method": "r²SCAN", "program": "our DFT code", "energy_above_hull_meV_per_atom": 0, "magnetic_order": "none"}, "notes_on_the_results": {"notes": ["Aligned by the mean electrostatic potential, HSE06's valence-band top lies 0.21 eV below r²SCAN's, and its conduction-band bottom 0.16 eV above r²SCAN's, whose gap is 0.73 eV with the supercell's settings. These values leave out spin–orbit coupling, which hardly changes the ground state's gap. Unless it is said below, a deep level stays put while those edges move, so its depth changes by that edge's shift.", "The level (+1/0) isn't settled: at a charge of 0, its electron might trap itself in so polar a crystal, and no distortion that would trap it was calculated. It isn't known whether the defect can turn negative.", "At a charge of +3, it has 4 S at 2.06 to 3.42 Å and 2 Tl at 3.28 to 3.69 Å, where Tl had 8 S at 3.14 to 3.43 Å and 2 Tl at 3.52 Å (of which 4 S are now 3.77 to 4.12 Å away), and lies 1.2 Å off the site, and 2 S atoms have moved 0.8 Å off their sites, and two S have formed a bond of 2.05 Å. At a charge of +2, with one unpaired electron and 59% of the atoms' spin on three S, it has 3 S at 2.01 to 3.33 Å, where Tl had 8 S at 3.14 to 3.43 Å and 2 Tl at 3.52 Å (of which 2 Tl are now 3.80 to 3.88 Å away and 5 S are now 3.64 to 4.88 Å away), and lies 1.8 Å off the site. At a charge of +1, it has 3 S at 2.05 to 3.19 Å and 1 Tl at 3.69 Å, where Tl had 8 S at 3.14 to 3.43 Å and 2 Tl at 3.52 Å (of which 1 Tl is now 3.77 Å away and 5 S are now 3.68 to 4.77 Å away), and lies 1.6 Å off the site.", "At a charge of +2 the defect can capture an electron from the conduction-band bottom, which frees 0.67 eV. The atoms then move, by 3.1 amu^½ Å in mass-weighted distance, and give 0.35 eV to phonons, so the emission peaks at 0.32 eV. Of that relaxation, 0.12 eV is the correction for the cell's size, mostly for the ions' polarisation beyond it. The motion and its forces are only those within the cell. By the forces that set off that motion, the phonons' mean energy is 31 meV, and so the Huang–Rhys factor is 11. That makes the band 0.24 eV wide at half its height in the cold, and 0.33 eV at 300 K. The two states' parabolas cross 0.07 eV up, which is the classical barrier to capture without light. Any error in HSE06's gap passes into these energies. Stiff modes rule the phonons' mean energy, so the Huang–Rhys factor is a lower bound. By these energies so much of what the capture frees goes to phonons that it would hardly give light, so its peak and width are only for information. In our tests in GaN, this method's emission peaks were 0.15 to 0.9 eV too low.", "These further numbers aren't settled. With a calculated band mass of 0.73 free-electron masses, a hydrogen-like model would bind the electron at a charge of 0 by under 0.01 eV.", "These numbers aren't settled, and are only for information. With the Fermi level at the valence-band top, the formation energy came out at 0.97 eV or less at a charge of 0. A bound isn't a run's energy, but that of the next charge with a weakly bound carrier added.", "With the Fermi level less than 0.29 eV above the valence-band top its energy is below zero, so it would form until it had pushed the Fermi level back.", "The charge +2 is stable by only 0.05 eV, which is within this method's error, so it may not be stable at all. Only the nearest neighbours are listed, so longer bonds may be left out.", "The remaining notes are on the crystal's structure and ground state.", "Without spin–orbit coupling, a narrow gap in r²SCAN of a compound of Sb, Te, Hg or Tl can be too wide as well as too narrow."], "on_the_method": {"known_error": "This sort of defect wasn't checked systematically, but donors' levels deeper than 0.1 eV were 0.4 eV from measured ones on average, and anion vacancies' 0.6 eV; formation energies were 0.5 eV off for Schottky and Frenkel pairs, nearly all in halides, and a like calculation of neutral oxygen vacancies was 0.8 eV off."}}, "run_times": {"this_property": ["Our DFT code, r²SCAN single point (20 atoms, 20 k-points): 9 s on 4 vCPUs (AMD EPYC).", "Our DFT code, r²SCAN single point (20 atoms, 84 k-points): 19 s on 4 vCPUs (AMD EPYC).", "Our DFT code, HSE06 single point with band energies (20 atoms, 32 k-points, bands at 3 k-points): 2.1 min on 32 vCPUs (AMD EPYC).", "Our DFT code, HSE06 single point (20 atoms, 32 k-points): 93 s on 32 vCPUs (AMD EPYC).", "Our DFT code, r²SCAN single point with band energies (20 atoms, 48 k-points, bands at 4 k-points): 17 s on 4 vCPUs (AMD EPYC).", "Our DFT code, r²SCAN DFPT Γ-point phonons, permittivity and Born charges with their ground state (20 atoms, 84 k-points, 384-point k-mesh for the density and further k-points of its own for the field's response): 4.6 min on 16 vCPUs (AMD EPYC).", "Our DFT code, r²SCAN DFPT Γ-point phonons with their ground state (20 atoms, 330 k-points): 4.2 min on 16 vCPUs (AMD EPYC).", "pydefect, finite-size charge corrections, 22 runs: 3 to 5 s each on 4 vCPUs, summing to 84 s.", "Its runs, timed or not, include those on the perfect crystal, and any on an element, but not those behind its hull of competing phases."]}}